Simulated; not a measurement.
{"formula": "Be2Si2AsP3", "space_group": "C2", "property": "lattice thermal conductivity", "of": {"temperature_K": 600}, "method": {"name": "the phonons' Boltzmann equation with three-phonon, four-phonon and isotope scattering, and wave-like tunnelling between branches, on forces from r²SCAN", "program": "The DFT code, phono3py 4.13 and FourPhonon 1.3, with our own scripts for the force constants", "known_error": "In our test of r²SCAN near 300 K on 44 crystals that are bonded in three dimensions, it lay typically 13% above single crystals' measured values and 50% above polycrystals', and one in ten was off by a factor of 2."}, "notes": ["As and P are ordered here on sites with like surroundings, over which a real sample may mix them at random. The conductivity is the ordered model's. Scattering by disorder is left out, so the disordered alloy's may be several times lower, above all where it mixes unlike masses.", "The conductivity is a mean over directions, for the perfect lattice as it is at 0 K, whether or not that survives to this temperature.", "The force constants were fitted to the forces in 178 randomly displaced supercells, with Born charges found by perturbation theory with r²SCAN.", "The strongest bonds set the cubic forces' share, which says little of a loosely held atom.", "The carriers' medians are weighted by the heat that each mode carries, and that of the free path needn't be the product of the other two. These medians follow whichever modes still carry the heat, so more scattering can raise them.", "Branches are counted from the lowest at each wavevector.", "The phonons' mesh has 1,210 wavevectors, and a listed mode's share of the heat is that of all its equivalent wavevectors together. The modes nearest Γ also stand for the longer waves that the mesh misses, so their shares, and those of the lowest frequencies, depend on the mesh.", "The grains' walls are taken to scatter every phonon. The values by axis within one grain have the bulk crystal's tunnelling.", "An element's sites are numbered in the order in which the structure lists them.", "Wavevectors q are in the reciprocal axes of the conventional cell.", "The remaining notes are on the crystal's structure and ground state.", "The gap in r²SCAN is typically 20 to 30% too narrow, by our tests."], "structure": {"cell": {"a": 11.519, "b": 5.168, "c": 5.174, "beta": 116.53}, "sites": [["Be", "4c", 0.128, 0, 0.8702], ["Si", "4c", 0.1268, 0.4867, 0.3824], ["As", "2a", 0, 0.761, 0], ["P", "2b", 0, 0.2283, 0.5], ["P", "4c", 0.25, 0.2424, 0.2379]], "relaxed_in": "r²SCAN", "starting_structure": "a calculated one from the Open Quantum Materials Database"}, "values": {"conductivity_W_per_m_K": 33, "conductivity_by_axis_W_per_m_K": {"a": 34, "b": 33, "c": 34}, "principal_conductivities_W_per_m_K": [33, 33, 35], "isotopically_pure_conductivity_W_per_m_K": 34, "conductivity_in_100_nm_grains_W_per_m_K": 13, "conductivity_by_axis_within_one_100_nm_grain_W_per_m_K": {"a": 13, "b": 13, "c": 14}, "frequency_below_which_heat_is_carried_in_100_nm_grains_cm-1": {"50%": 118, "90%": 224}, "percent_of_heat_by_the_lowest_three_branches_in_100_nm_grains": 69, "lattice_thermal_diffusivity_mm2_per_s": 15, "isochoric_heat_capacity_MJ_per_m3_K": 2.24, "heat_carriers": {"median_free_path_nm": 220, "median_speed_km_per_s": 4.2, "median_lifetime_ps": 49, "percent_of_heat_capacity_that_carries_half_the_heat": 1.0}, "frequency_below_which_heat_is_carried_cm-1": {"50%": 86, "90%": 183}, "percent_of_heat_by_frequency_cm-1": {"0 to 50": 16, "50 to 75": 26, "75 to 100": 20, "100 to 125": 17, "125 to 150": 7, "150 to 175": 3, "175 to 200": 4, "200 to 225": 4, "over 225": 4}, "percent_of_heat_by_branch": {"1": 38, "2": 28, "3": 20, "4": 2, "5": 2, "6": 2, "7 to 24": 8}, "modes_that_carry_the_most_heat": [{"branch": 1, "at": "q = (1/5, 1/11, 0)", "equivalent_wavevectors": 4, "frequency_cm-1": 35, "speed_km_per_s": 4.1, "lifetime_ps": 230, "percent_of_heat": 1.8}, {"branch": 1, "at": "q = (0, 1/11, 1/11)", "equivalent_wavevectors": 4, "frequency_cm-1": 37, "speed_km_per_s": 4.1, "lifetime_ps": 220, "percent_of_heat": 1.7}, {"branch": 3, "at": "q = (0, 1/11, 0)", "equivalent_wavevectors": 2, "frequency_cm-1": 44, "speed_km_per_s": 7.3, "lifetime_ps": 120, "percent_of_heat": 1.7}, {"branch": 3, "at": "q = (0, 1/11, 1/11)", "equivalent_wavevectors": 4, "frequency_cm-1": 73, "speed_km_per_s": 7.9, "lifetime_ps": 56, "percent_of_heat": 1.6}, {"branch": 3, "at": "q = (1/5, 1/11, 0)", "equivalent_wavevectors": 4, "frequency_cm-1": 70, "speed_km_per_s": 7.6, "lifetime_ps": 61, "percent_of_heat": 1.6}, {"branch": 3, "at": "q = (1/5, 0, 0)", "equivalent_wavevectors": 2, "frequency_cm-1": 49, "speed_km_per_s": 7.4, "lifetime_ps": 100, "percent_of_heat": 1.6}, {"branch": 3, "at": "q = (1/5, 1/11, −1/11)", "equivalent_wavevectors": 4, "frequency_cm-1": 75, "speed_km_per_s": 8.0, "lifetime_ps": 49, "percent_of_heat": 1.4}, {"branch": 1, "at": "q = (1/5, 0, −1/11)", "equivalent_wavevectors": 2, "frequency_cm-1": 31, "speed_km_per_s": 4.7, "lifetime_ps": 230, "percent_of_heat": 1.4}], "heat_capacity_weighted_anharmonic_linewidth_percent_of_frequency": 0.67, "cubic_forces_at_classical_thermal_displacements_percent_of_harmonic": 20, "four_phonon_percent_of_heat_carrying_phonons_scattering": 10, "tunnelling_percent_of_conductivity": 0}, "ground_state": {"method": "r²SCAN", "program": "dft", "energy_above_hull_meV_per_atom": 4, "magnetic_order": "none"}, "notes_on_the_results": {"notes": ["The direction of the lowest principal value lies along b.", "The conductivity would be 13% higher without four-phonon scattering, and unchanged in the relaxation-time approximation.", "Our own correction for the longest sound waves, which phono3py's mesh samples poorly, gives 11% of the conductivity.", "By the fitted force constants, the lowest optical mode at Γ is 169 cm⁻¹, with 41% of its kinetic energy on As, 33% on P (32% on P2) and 20% on Si; and the lowest mode of the waves that double the cell, at q = (1/2, 1/2, 1/2), is 114 cm⁻¹, with 64% of its kinetic energy on As, 16% on Si and 15% on P (15% on P1).", "A separate calculation of its harmonic spectrum, by frozen waves, found no imaginary mode at its own wavevectors."]}, "run_times": {"this_property": ["Drawing of randomly displaced supercells: 2 s on 4 vCPUs (AMD EPYC).", "r²SCAN single point, 70 runs: from 5 s (32 atoms, 18 k-points) to 18 s (40 atoms, 12 k-points) on 16 vCPUs (AMD EPYC), summing to 10 min.", "r²SCAN single point, 112 runs: from 7 s (24 atoms, 18 k-points) to 25 s (40 atoms, 2×2×2 k-mesh) on 4 vCPUs (AMD EPYC), summing to 27 min.", "r²SCAN DFPT permittivity and Born charges with their ground state (8 atoms, 144 k-points, 9×9×9 k-mesh for the density and further k-points of its own for the field's response): 37 s on 16 vCPUs (AMD EPYC).", "phono3py and FourPhonon, phonon Boltzmann transport with three-phonon scattering and randomly sampled four-phonon processes, after a fit of force constants to given forces (8 atoms, 1,210 three-phonon q-points): 4.5 min on 16 vCPUs (Intel Xeon).", "Together these used 5.9 vCPU-hours."]}}